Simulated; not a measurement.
{"formula": "KLa5V2O13", "space_group": "C2/m", "property": "spin–orbit splittings at the band edges", "method": {"name": "r²SCAN with spin–orbit coupling", "program": "dft", "known_error": "In our tests on 11 semiconductors with no atom heavier than tellurium, r²SCAN's split-off energies were typically 5% under the measured ones (in Carrier and Wei, arXiv:cond-mat/0403409), while its gaps are usually too narrow, and its spin splittings have had only one test against measurement (Sakano et al., arXiv:1205.3005)."}, "notes": ["The bands, and so the gap, were made self-consistent with spin–orbit coupling, with no atom moved.", "The crystal has an inversion, which with time reversal keeps every level twofold, so no band's spins are split.", "The remaining notes are on the crystal's structure and ground state.", "In a chromate or an alkali metal's vanadate, the gap in r²SCAN can be too wide, as four were by 15 to 23% in our tests."], "structure": {"cell": {"a": 20.199, "b": 5.936, "c": 12.587, "beta": 118.2}, "sites": [["K", "4g", 0, 0.2487, 0], ["La", "4i", 0.0314, 0, 0.6666], ["La", "4i", 0.1908, 0, 0.4119], ["La", "4i", 0.2379, 0, 0.7427], ["La", "4i", 0.3347, 0, 0.1146], ["La", "4i", 0.3915, 0, 0.4433], ["V", "4i", 0.1551, 0, 0.0544], ["V", "4i", 0.4411, 0, 0.7416], ["O", "4h", 0, 0.2434, 0.5], ["O", "4i", 0.0801, 0, 0.9154], ["O", "4i", 0.1276, 0, 0.161], ["O", "4i", 0.3854, 0, 0.8071], ["O", "4i", 0.4668, 0, 0.1496], ["O", "8j", 0.0761, 0.2665, 0.3495], ["O", "8j", 0.1374, 0.2504, 0.7298], ["O", "8j", 0.2111, 0.2333, 0.07], ["O", "8j", 0.2169, 0.2459, 0.5823]], "relaxed_in": "r²SCAN", "starting_structure": "a calculated one from the Materials Project"}, "values": {"r²SCAN_gap_without_the_coupling_eV": 3.28, "r²SCAN_gap_with_the_coupling_eV": 3.27, "valence_top_at": "Γ", "conduction_bottom_at": "Γ", "valence_spin_splitting_meV": 0, "valence_spin_splitting_coefficient_α_eV_Å": 0, "conduction_spin_splitting_meV": 0, "conduction_spin_splitting_coefficient_α_eV_Å": 0}, "ground_state": {"method": "r²SCAN", "program": "dft", "energy_above_hull_meV_per_atom": 0, "magnetic_order": "none"}, "notes_on_the_results": {"notes": ["Without the coupling, neither edge is a threefold level that lies clear of the other bands, so no split-off energy is given."]}, "run_times": {"this_property": ["r²SCAN+SOC single point with band energies (42 atoms, 24 k-points, with a search for the band edges over many further k-points): 82 s on 16 vCPUs (AMD EPYC)."]}}